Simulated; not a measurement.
{"formula": "Sc12ZrIn3", "space_group": "P4/mmm", "property": "Bader charges", "method": {"name": "r²SCAN, with Bader's analysis of the density", "program": "our DFT code", "known_error": "In our tests on over 100 crystals, our DFT code's and VASP's mean charges of an element differed by 0.01 e in the median, and by about 0.3 e at most, in perchlorates, where our DFT code's match a calculation with all the electrons."}, "notes": ["Sites are numbered by element in the order of the structure's list, and are given only where an element's atoms differ by 0.05 e or more.", "A Bader charge is not an oxidation state: in a salt it's usually smaller, and in an alloy it also counts how the atoms share the space.", "Our own script averages the atoms' charges, and gives any maximum of the density on a bond between two like atoms of a non-metal or metalloid to those atoms.", "The remaining notes are on the crystal's structure and ground state.", "r²SCAN can give a metal moments that are too large, or that the real one lacks, and can choose the wrong order."], "caution": "Some of these results are doubtful; see the notes after them.", "structure": {"cell": {"a": 4.547, "c": 18.169}, "sites": [["Sc", "1a", 0, 0, 0], ["Sc", "1b", 0, 0, 0.5], ["Sc", "2g", 0, 0, 0.2547], ["Sc", "4i", 0, 0.5, 0.1258], ["Sc", "4i", 0, 0.5, 0.3758], ["Zr", "1c", 0.5, 0.5, 0], ["In", "1d", 0.5, 0.5, 0.5], ["In", "2h", 0.5, 0.5, 0.2519]], "relaxed_in": "r²SCAN", "starting_structure": "a calculated one from the Alexandria database"}, "values": {"mean_charges_e": null}, "ground_state": {"method": "r²SCAN", "program": "our DFT code", "energy_above_hull_meV_per_atom": 36, "magnetic_order": "ferromagnetic", "kind_of_order_is_decided_in_this_method": false}, "notes_on_the_results": {"notes": ["A run for this analysis departs from the ground state's: a moment differs by 0.18 μB. So one of the two isn't converged, or they are in different states. For that reason its figures, which follow, don't count as the crystal's values.", "Bader charges, in e, as each element's mean: Sc +0.85, Zr −2.49 and In −2.38.", "The density has maxima away from the nuclei, whose 0.56 electrons per formula unit belong to no atom.", "Where an element's atoms differ, their charges by site are: Sc1 +0.96, Sc2 +0.92, Sc3 +0.52, Sc4 +0.92, Sc5 +0.90, In1 −2.42 and In2 −2.37.", "The atoms' regions have mean volumes, in Å³, of: Sc 17.2, Zr 43.8 and In 40.5.", "The remaining notes are on the crystal's structure and ground state.", "The magnetic order is undecided, since the lowest states are too close to rank with confidence."]}, "run_times": {"this_property": ["Our DFT code, r²SCAN single point with Bader charges (32 atoms, 288 k-points, spin-polarised): 9.0 min on 16 vCPUs (AMD EPYC)."]}}